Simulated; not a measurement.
{"material": "A free film of polar orthorhombic (Pca2₁) Hf0.5Zr0.5O2 with (111) faces, 6 layers of cations thick, at its crystal's own lattice, with 1 × (OH⁻ added on the polarisation's positive face and H⁺ added on its negative one) in the cell, doped with 1 × (2 Gd for Hf and 1 O vacancy) in the cell", "series": ["A free film of Hf0.5Zr0.5O2, 6 layers of cations thick, with 4 in each, at its crystal's own lattice, doped with 1 × (2 Gd for Hf and 1 O vacancy) in the cell. What changes is the phase and its face.", "A free film of a compound in the phase polar orthorhombic (Pca2₁) with (111) faces, 6 layers of cations thick, at its crystal's own lattice, with 1 × (OH⁻ added on the polarisation's positive face and H⁺ added on its negative one) in the cell, doped with 1 × (2 Gd for the host's cation and 1 O vacancy) in the cell. What changes is the compound.", "A free film of polar orthorhombic (Pca2₁) Hf0.5Zr0.5O2 with (111) faces, 6 layers of cations thick, at its crystal's own lattice, with 1 × (OH⁻ added on the polarisation's positive face and H⁺ added on its negative one) in the cell, doped with 1 × (a dopant's neutral group) in the cell. What changes is the dopant."], "method": "Plane-wave PAW DFT in VASP 6.6.1, with static nuclei and a 600 eV cutoff, on a neutral periodic film of Zr12Hf10Gd2O48H2 with 14 Å of vacuum and a dipole correction. It was cut from the crystal's r²SCAN+rVV10 structure (indexed on a cell of 5.248, 5.039 and 5.061 Å at 90.0°, 90.2° and 90.0°), with a face of 7.142 × 7.275 Å at 60.9°. Hf and Zr fill alternate planes, which cross the film. The 4f shell of Gd is held in the core. Energies are on a 1×2 k-mesh that is shifted off Γ. Levels are on a 2×2 one with Γ, which can miss a band's edge, and so are HSE06's energies, as differences from r²SCAN+rVV10's. One-shot HSE06 is HSE06's energy and levels on r²SCAN+rVV10's orbitals, without self-consistency. There is no vibrational energy, substrate or electrode. The cell has 24 cation sites, 4 in each layer, so the dopants aren't dilute. At each depth the learned potential PET-MAD, with an electrostatic term of ours, searched their sites and surroundings, from the undoped film's r²SCAN+rVV10 structure. The dopants stay in the named layers of cations, or for an anion beside them, and anything that only balances their charge may lie about a layer further. The middle is only 2 layers under a face's, so it isn't the bulk. It is both central layers, which dopants may share, so the sign of the vacuum's step there can depend on which the search took. The faces' water and hydroxyls start as in the undoped film. Their protons may move, and their O may be replaced or taken, but they weren't otherwise searched again. A vacancy is the undoped film's site that ends empty, so one at an adsorbed water's or hydroxyl's place means that this has filled the vacancy in the lattice. A dopant may also take a Zr's place, and that Zr then takes a nearby Hf's in its layer. r²SCAN+rVV10 relaxed the lowest few, with every atom free and steps from PET-MAD, and the other functionals' values are single points on the lowest that keeps the phase, or failing that the lowest. For the solution energy the undoped film takes up 2 cations of bixbyite Gd2O3 and gives off 2 cations of monoclinic HfO2. By our own mark, a doped film keeps its phase if the bonds of the half of its cations that lie furthest from the dopants are, as vectors, within 0.16 Å of the undoped film's on average.", "known_errors": ["r²SCAN+rVV10's segregation energies, against 4 estimated from annealed surfaces (Y in ZrO2 and Al2O3, Ca in MgO and Mg in Al2O3): 143% off on average (our mark is 50%), and 3 are too large in size; 4 of 4 have the right sign. This missed our marks. Their trends across dopants, and the solution energies, are unchecked.", "The crystals' ionisation energies in HSE06, one-shot or self-consistent, against 9 from photoemission on oxides and GaN: 7% off on average (our mark is 10%), and 3 are too large in size; the changes between them are 71% off (mark 50%), and 24 of 27 go the right way. This missed our marks.", "A search with twice the effort, from another seed, found a lower form, by over 0.05 eV a cell, in 3 of 35 of the dopants' depths that keep their phase. The largest gain was 1.05 eV a cell, or 70% of their mean solution energy.", "With hydrogen on the faces, the levels depend on which of several nearly tied arrangements is lowest. In 33 of our first 94 watered films with several forms, those within 0.1 eV of each other differed by over 0.5 eV in the vacuum's step, and by up to 1.9 eV, or 30% of an ionisation energy.", "In PBEsol, Quantum ESPRESSO's energies for each area differ from VASP's by 1.1% on average, in 82 of our bare films.", "On average over the 306 of our bare Hf0.5Zr0.5O2 films that had both, one-shot HSE06 differs from self-consistent HSE06 by 0.2% in the energy for each area, +0.05 eV (+0.6%) in the ionisation energy and +0.13 eV (+2.4%) in the gap.", "A dopant's own empty level may be further off. One-shot gaps are wider than self-consistent ones by 10% in TiO2, 32% in CeO2, and within 5% of them in our other compounds that had both.", "A doped film often has several nearly tied forms, and which is lowest can change the vacuum's step by 1 eV, or as much as its whole size."], "doubts": ["Some of these results are doubtful; see the notes after them."], "thickness_at_the_crystal's_density_nm": 1.77, "the_polarisation's_positive_face": "bottom", "segregation_energy_eV_per_Gd": {"about": "The film's energy with the dopants there, over that with them in its middle.", "in the top layer": {"r²SCAN+rVV10": -0.798, "r²SCAN": -0.75, "PBEsol": -0.696, "LDA": -0.716, "one-shot HSE06": -0.732, "methods_agree_on_the_sign": "yes"}, "in the bottom layer": {"r²SCAN+rVV10": -1.192, "r²SCAN": -1.157, "PBEsol": -1.065, "LDA": -1.091, "one-shot HSE06": -1.176, "methods_agree_on_the_sign": "yes"}}, "about_the_edges": "Against the vacuum beside each face. The film's own edges are its last filled and first empty levels, wherever in the film they lie.", "the_undoped_film's_own_edges_eV": {"r²SCAN+rVV10": {"top": {"ionisation_energy": 5.94, "electron_affinity": 1.89}, "bottom": {"ionisation_energy": 6.58, "electron_affinity": 2.53}, "gap": 4.06}, "one-shot HSE06": {"top": {"ionisation_energy": 6.71, "electron_affinity": 1.41}, "bottom": {"ionisation_energy": 7.35, "electron_affinity": 2.05}, "gap": 5.3}}, "about_the_sites": "Coordinations are Hoppe's effective ones, with their weighted bond lengths, and charges are Bader's. A vacancy's place is the undoped film's O site that is left over when the others are paired with the doped film's anions. Those often move so that two or more sites share the vacancy, and another of them, a few Å away, could then as well have been given.", "with_the_dopants": {"in the top layer": {"search": "PET-MAD relaxed 1283 starts, of which 0 left the phase, and r²SCAN+rVV10 relaxed 3. Of PET-MAD's starts, 5 came from the forms that like dopants or hosts take. The others ended +0.01 and +0.02 eV from this one.", "r²SCAN+rVV10_change_in_the_bonds_far_from_them_A": 0.0, "that_change_in_each_layer_from_the_top_A": [0.64, 0.11, 0.02, 0.0, 0.0, 0.0], "solution_energy_eV_per_Gd": {"r²SCAN+rVV10": -0.557, "r²SCAN": -0.511, "PBEsol": -0.527, "LDA": -0.624, "one-shot HSE06": -0.525, "methods_agree_on_the_sign": "yes"}, "change_from_the_undoped_film_in_the_top's_vacuum_over_the_bottom's_eV": {"r²SCAN+rVV10": -0.77, "r²SCAN": -0.77, "PBEsol": -0.71, "LDA": -0.72}, "the_film's_own_edges_eV": {"r²SCAN+rVV10": {"top": {"ionisation_energy": 5.17, "electron_affinity": 1.2}, "bottom": {"ionisation_energy": 6.57, "electron_affinity": 2.61}, "gap": 3.97}, "one-shot HSE06": {"top": {"ionisation_energy": 5.94, "electron_affinity": 1.03}, "bottom": {"ionisation_energy": 7.34, "electron_affinity": 2.44}, "gap": 4.9}}, "r²SCAN+rVV10_sites": [{"what": "Gd", "depth_under_the_top_layer_A": 0.05, "coordination": 6.0, "bond_A": 2.308, "bader_charge_e": 2.13}, {"what": "Gd", "depth_under_the_top_layer_A": -0.11, "distances_to_those_before_A": [3.58], "coordination": 6.0, "bond_A": 2.289, "bader_charge_e": 2.11}, {"what": "O vacancy", "depth_under_the_top_layer_A": -0.18, "distances_to_those_before_A": [3.86, 2.06]}]}, "in the middle": {"search": "PET-MAD relaxed 1006 starts, of which 134 left the phase, and r²SCAN+rVV10 relaxed 5. Of PET-MAD's starts, 7 came from the forms that like dopants or hosts take. The others ended -0.57 (out of the phase), -0.57 (out of the phase), +0.02 and +0.05 eV from this one.", "r²SCAN+rVV10_change_in_the_bonds_far_from_them_A": 0.11, "that_change_in_each_layer_from_the_top_A": [0.07, 0.19, 0.47, 0.62, 0.14, 0.03], "solution_energy_eV_per_Gd": {"r²SCAN+rVV10": 0.241, "r²SCAN": 0.239, "PBEsol": 0.169, "LDA": 0.092, "one-shot HSE06": 0.207, "methods_agree_on_the_sign": "yes"}, "change_from_the_undoped_film_in_the_top's_vacuum_over_the_bottom's_eV": {"r²SCAN+rVV10": -0.37, "r²SCAN": -0.37, "PBEsol": -0.35, "LDA": -0.36}, "the_film's_own_edges_eV": {"r²SCAN+rVV10": {"top": {"ionisation_energy": 5.57, "electron_affinity": 1.83}, "bottom": {"ionisation_energy": 6.58, "electron_affinity": 2.84}, "gap": 3.74}, "one-shot HSE06": {"top": {"ionisation_energy": 6.33, "electron_affinity": 1.35}, "bottom": {"ionisation_energy": 7.35, "electron_affinity": 2.37}, "gap": 4.98}}, "r²SCAN+rVV10_sites": [{"what": "Gd", "depth_under_the_top_layer_A": 8.99, "coordination": 7.6, "bond_A": 2.353, "bader_charge_e": 2.13}, {"what": "Gd", "depth_under_the_top_layer_A": 5.97, "distances_to_those_before_A": [3.66], "coordination": 7.8, "bond_A": 2.352, "bader_charge_e": 2.14}, {"what": "O vacancy", "depth_under_the_top_layer_A": 8.73, "distances_to_those_before_A": [4.16, 3.46]}]}, "in the bottom layer": {"search": "PET-MAD relaxed 1197 starts, of which 0 left the phase, and r²SCAN+rVV10 relaxed 3. Of PET-MAD's starts, 3 came from the forms that like dopants or hosts take. The others ended +0.05 and +0.07 eV from this one.", "r²SCAN+rVV10_change_in_the_bonds_far_from_them_A": 0.0, "that_change_in_each_layer_from_the_top_A": [0.0, 0.0, 0.01, 0.03, 0.11, 0.53], "solution_energy_eV_per_Gd": {"r²SCAN+rVV10": -0.951, "r²SCAN": -0.918, "PBEsol": -0.896, "LDA": -0.999, "one-shot HSE06": -0.97, "methods_agree_on_the_sign": "yes"}, "change_from_the_undoped_film_in_the_top's_vacuum_over_the_bottom's_eV": {"r²SCAN+rVV10": 0.9, "r²SCAN": 0.9, "PBEsol": 0.88, "LDA": 0.9}, "the_film's_own_edges_eV": {"r²SCAN+rVV10": {"top": {"ionisation_energy": 6.28, "electron_affinity": 1.88}, "bottom": {"ionisation_energy": 6.02, "electron_affinity": 1.62}, "gap": 4.4}, "one-shot HSE06": {"top": {"ionisation_energy": 7.03, "electron_affinity": 1.41}, "bottom": {"ionisation_energy": 6.77, "electron_affinity": 1.15}, "gap": 5.62}}, "r²SCAN+rVV10_sites": [{"what": "Gd", "depth_under_the_top_layer_A": 14.82, "coordination": 6.3, "bond_A": 2.322, "bader_charge_e": 2.13}, {"what": "Gd", "depth_under_the_top_layer_A": 14.88, "distances_to_those_before_A": [3.53], "coordination": 5.9, "bond_A": 2.317, "bader_charge_e": 2.13}, {"what": "O vacancy", "depth_under_the_top_layer_A": 16.13, "distances_to_those_before_A": [3.59, 3.46]}]}}, "r²SCAN+rVV10_structure_with_the_dopants_in_the_bottom_layer": {"cell_A": [[7.142, 0.0, 0.0], [3.541, 6.355, 0.0], [0.0, 0.0, 33.2]], "fractional_positions": {"H": "0.6343 0.6271 0.7891; 0.1639 0.9447 0.2109", "O": "0.5920 0.5809 0.7654; 0.0851 0.2859 0.7545; 0.6575 0.1771 0.7481; 0.1446 0.6490 0.7461; 0.4869 0.9587 0.7330; 0.0203 0.9998 0.7097; 0.4807 0.4969 0.6995; 0.8544 0.5879 0.6977; 0.2780 0.2698 0.6745; 0.7473 0.9676 0.6652; 0.3359 0.8582 0.6620; 0.8245 0.3069 0.6581; 0.1479 0.6548 0.6424; 0.6800 0.6762 0.6207; 0.1431 0.1756 0.6115; 0.5250 0.2655 0.6083; 0.9326 0.9531 0.5852; 0.4005 0.6583 0.5772; 0.9965 0.5410 0.5738; 0.4841 0.9910 0.5689; 0.8072 0.3374 0.5536; 0.3414 0.3579 0.5321; 0.8013 0.8554 0.5220; 0.1802 0.9530 0.5193; 0.5888 0.6344 0.4967; 0.0600 0.3421 0.4884; 0.6580 0.2216 0.4848; 0.1436 0.6748 0.4801; 0.4685 0.0199 0.4642; 0.0007 0.0417 0.4428; 0.4606 0.5385 0.4333; 0.8389 0.6345 0.4310; 0.2537 0.3199 0.4084; 0.7259 0.0161 0.3978; 0.3173 0.9033 0.3956; 0.8014 0.3557 0.3915; 0.1253 0.7054 0.3746; 0.6594 0.7170 0.3535; 0.1229 0.2220 0.3469; 0.5020 0.3133 0.3422; 0.9474 0.0155 0.3135; 0.9817 0.5761 0.3104; 0.3900 0.6838 0.3071; 0.4648 0.0283 0.3027; 0.7699 0.4238 0.2632; 0.2807 0.4233 0.2545; 0.8015 0.8591 0.2534; 0.1840 0.9379 0.2396", "Hf": "0.3317 0.3126 0.7315; 0.3348 0.7851 0.7245; 0.0136 0.9900 0.6416; 0.9971 0.4788 0.6400; 0.6735 0.6693 0.5531; 0.6619 0.1567 0.5497; 0.3336 0.3533 0.4649; 0.3206 0.8412 0.4608; 0.9942 0.0356 0.3740; 0.9832 0.5197 0.3738", "Zr": "0.8242 0.3313 0.7250; 0.8206 0.8611 0.7235; 0.4931 0.5267 0.6363; 0.4799 0.0193 0.6328; 0.1493 0.2139 0.5475; 0.1402 0.7020 0.5445; 0.8111 0.8968 0.4581; 0.7992 0.3842 0.4556; 0.4660 0.5759 0.3694; 0.4583 0.0672 0.3662; 0.6683 0.7127 0.2884; 0.1188 0.7245 0.2764", "Gd": "0.1208 0.2359 0.2797; 0.6245 0.2152 0.2779"}}, "notes_on_the_results": {"doubts": ["With the host's own atoms put back, the film with the dopants in the top layer relaxes in PET-MAD to 0.31 eV over the undoped film, so its values probably include a lasting rearrangement of the host or its protons.", "The film with the dopants in the middle is only metastable. Another, in which the bonds far from them change by 0.29 Å, lies 0.57 eV a cell lower in r²SCAN+rVV10. No barrier towards the lower film was calculated, so this one may only rest on a shoulder on the way there.", "With the host's own atoms put back, the film with the dopants in the bottom layer relaxes in PET-MAD to 0.52 eV over the undoped film, so its values probably include a lasting rearrangement of the host or its protons.", "The undoped film may have such a lower form too, whether or not its own record has found one, so this doesn't show that the dopants cause it."]}, "run_times": ["a crystal's r²SCAN+rVV10 relaxation in VASP, with steps from PET-MAD, 2 runs (12 atoms): 281 to 473 s each on 16 vCPUs (AMD EPYC, Intel Xeon).", "a search of the faces with the learned potential PET-MAD, 4 runs (72 to 75 atoms): 229 to 532 s each on 16 vCPUs (AMD EPYC, Intel Xeon).", "a film's r²SCAN+rVV10 relaxation in VASP, with steps from PET-MAD, 17 runs (74 to 75 atoms): 620 to 2,388 s each on 16 vCPUs (AMD EPYC, Intel Xeon).", "a search of the dopants' sites with the learned potential PET-MAD, 16 runs (74 atoms): 320 to 1,089 s each on 32 vCPUs (AMD EPYC, Intel Xeon).", "a search of the dopants' sites with the learned potential PET-MAD, 5 runs (74 atoms): 23 to 152 s each on 8 vCPUs (AMD EPYC, Intel Xeon).", "a film's single points in VASP, in r²SCAN+rVV10, r²SCAN, PBEsol and the LDA, with Bader's charges by critic2, 4 runs (74 to 75 atoms): 1,425 to 1,866 s each on 16 vCPUs (AMD EPYC).", "a film's one-shot HSE06 single point in VASP, after one in r²SCAN+rVV10, 4 runs (74 to 75 atoms): 1,194 to 1,423 s each on 32 vCPUs (AMD EPYC, Intel Xeon).", "a crystal's single points in VASP, in r²SCAN+rVV10, r²SCAN, PBEsol and the LDA, with Bader's charges by critic2 (12 atoms): 248 s on 8 vCPUs (AMD EPYC).", "a crystal's one-shot HSE06 single point in VASP, after one in r²SCAN+rVV10, 2 runs (12 atoms): 135 to 248 s each on 8 vCPUs (AMD EPYC).", "a crystal's r²SCAN+rVV10 relaxation in VASP, with steps from PET-MAD (40 atoms): 1,020 s on 32 vCPUs (Intel Xeon).", "a crystal's single points in VASP, in r²SCAN+rVV10, r²SCAN, PBEsol and the LDA, with Bader's charges by critic2 (40 atoms): 700 s on 32 vCPUs (AMD EPYC).", "a crystal's one-shot HSE06 single point in VASP, after one in r²SCAN+rVV10 (40 atoms): 790 s on 16 vCPUs (AMD EPYC).", "a crystal's single points in VASP, in r²SCAN+rVV10, r²SCAN, PBEsol and the LDA, with Bader's charges by critic2 (12 atoms): 176 s on 16 vCPUs (AMD EPYC)."]}